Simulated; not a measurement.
{"formula": "NiAl2O4", "space_group": "Cm", "property": "orbital make-up of the electronic states", "method": {"name": "r²SCAN+U (U = 2.4 eV on Ni), with Löwdin's projections of the states", "program": "our DFT code", "known_error": "In our tests on eleven compounds of Cr to Ni, VASP's U, which acts on other orbitals than our DFT code's, gave the d states 1 to 9 points more of the valence edge, in one made the lowest empty state another band's, and moved the d states' centre up by up to 0.4 eV and the anion's p down by up to 0.6 in the five where those were compared, while another choice of orbitals often changes a share by 10 to 60% of itself."}, "notes": ["Our DFT code projects the states on free atoms' orbitals, made orthogonal by Löwdin's method, and our own script averages over energy, so counts and shares are approximate.", "A shell's centre is the mean energy of the middle 80% of its filled states, over all its element's atoms, and its marks are the means around their 10% and 90% points. Its count includes its share of the bonds, so a formally empty shell has one too.", "What a shell has below the lowest energy that is counted, as in the 2s bands of N, O and F, is left out, so its count can be short.", "Energies are from the valence-band top, and states are counted down to −12 eV. A shell may have gaps between its marks, so its centre is a mean and needn't be a level. Weight in a distant band can pull a mark far out, and the centre too.", "The U lowers the filled states of the shell that it acts on and raises the empty ones, so these figures depend on its size.", "The shares of the highest filled and the lowest empty state are means over any states that are degenerate with them. Those within 0.3 eV can differ, since a flatter band nearby can outweigh that state.", "The rest of the states lies in shells that aren't named, such as most elements' outer s, or in no orbital, as between the atoms. Most metals' empty p shells aren't projected on, so their neighbours' counts and shares take in part of that weight.", "The remaining notes are on the crystal's structure and ground state.", "In our tests on oxides of divalent Mn or Ni, the gap in r²SCAN with a U was mostly too narrow, by up to 1.8 eV.", "r²SCAN+U can choose the wrong magnetic order, or give one to a crystal that really has none."], "caution": "The crystal's structure or ground state is in some doubt; see the notes after the results.", "values": {"filled_shells": {"Ni 3d": {"electrons_per_atom": 8.2, "centre_eV": -2.79, "lower_mark_eV": -5.8, "upper_mark_eV": -1.0}, "Al 3p": {"electrons_per_atom": 0.7, "centre_eV": -5.24, "lower_mark_eV": -7.1, "upper_mark_eV": -2.9}, "O 2p": {"electrons_per_atom": 5.2, "centre_eV": -4.03, "lower_mark_eV": -6.7, "upper_mark_eV": -1.6}}, "shares_within_0.3_eV_of_the_valence_band_top_percent": {"O 2p": 60, "Ni 3d": 36, "Al 3p": 1, "the rest": 3}, "shares_within_0.3_eV_of_the_conduction_band_bottom_percent": {"Ni 3d": 83, "O 2p": 10, "Al 3p": 2, "the rest": 5}, "shares_of_the_highest_filled_state_percent": {"O 2p": 60, "Ni 3d": 36, "Al 3p": 1, "the rest": 3}, "shares_of_the_lowest_empty_state_percent": {"Ni 3d": 84, "O 2p": 8, "Al 3p": 2, "the rest": 6}}, "structure": {"cell": {"a": 9.883, "b": 5.718, "c": 13.87, "beta": 90.07}, "sites": [["Ni", "2a", 0, 0, 0], ["Ni", "2a", -0.0065, 0, 0.6253], ["Ni", "2a", 0.1637, 0, 0.1669], ["Ni", "2a", 0.3276, 0, 0.3339], ["Ni", "2a", 0.4939, 0, 0.4993], ["Ni", "2a", 0.835, 0, 0.834], ["Al", "2a", 0.3251, 0, 0.7067], ["Al", "2a", 0.3396, 0, 0.9584], ["Al", "2a", 0.6608, 0, 0.0443], ["Al", "2a", 0.6615, 0, 0.6629], ["Al", "2a", 0.6668, 0, 0.2879], ["Al", "2a", 0.9884, 0, 0.3786], ["Al", "4b", 0.084, 0.2479, 0.8348], ["Al", "4b", 0.2416, 0.2515, 0.499], ["Al", "4b", 0.414, 0.2499, 0.1673], ["O", "2a", 0.0134, 0, 0.7662], ["O", "2a", 0.1608, 0, 0.4247], ["O", "2a", 0.1695, 0, 0.9112], ["O", "2a", 0.3186, 0, 0.5777], ["O", "2a", 0.3397, 0, 0.0884], ["O", "2a", 0.4932, 0, 0.2432], ["O", "2a", 0.5063, 0, 0.7505], ["O", "2a", 0.6583, 0, 0.9119], ["O", "2a", 0.6669, 0, 0.4169], ["O", "2a", 0.807, 0, 0.5762], ["O", "2a", 0.8342, 0, 0.0891], ["O", "2a", 0.9882, 0, 0.2464], ["O", "4b", 0.0708, 0.2528, 0.0884], ["O", "4b", 0.0945, 0.2697, 0.5822], ["O", "4b", 0.2374, 0.2609, 0.7486], ["O", "4b", 0.257, 0.2524, 0.244], ["O", "4b", 0.3989, 0.2532, 0.4224], ["O", "4b", 0.4274, 0.2451, 0.912]], "relaxed_in": "r²SCAN+U (U = 2.4 eV on Ni)", "starting_structure": "a calculated one from the Materials Project"}, "ground_state": {"method": "r²SCAN+U", "program": "our DFT code", "energy_above_hull_meV_per_atom": 28, "magnetic_order": "antiferromagnetic"}, "notes_on_the_results": {"notes": ["The remaining notes are on the crystal's structure and ground state.", "The crystal lies 28 meV per atom above another structure of this formula, one from OQMD in space group P4_122."]}, "run_times": {"this_property": ["Our DFT code, r²SCAN+U single point with density of states (84 atoms, 75 k-points, 600-point k-mesh for the density of states, spin-polarised): 80 min on 16 vCPUs (AMD EPYC)."]}}